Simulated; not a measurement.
{"formula": "LiCaP", "space_group": "Pnma", "property": "spin–orbit splittings at the band edges", "method": {"name": "r²SCAN with spin–orbit coupling", "program": "dft", "known_error": "In our tests on 11 semiconductors with no atom heavier than tellurium, r²SCAN's split-off energies were typically 5% under the measured ones (in Carrier and Wei, arXiv:cond-mat/0403409), while its gaps are usually too narrow, and its spin splittings have had only one test against measurement (Sakano et al., arXiv:1205.3005)."}, "notes": ["The bands, and so the gap, were made self-consistent with spin–orbit coupling, with no atom moved.", "The crystal has an inversion, which with time reversal keeps every level twofold, so no band's spins are split.", "The remaining notes are on the crystal's structure and ground state.", "The gap in r²SCAN is typically 20 to 30% too narrow, by our tests."], "caution": "The crystal's structure or ground state is in some doubt; see the notes after the results.", "values": {"r²SCAN_gap_without_the_coupling_eV": 1.66, "r²SCAN_gap_with_the_coupling_eV": 1.65, "valence_top_at": "Γ", "conduction_bottom_at": "Γ", "valence_spin_splitting_meV": 0, "valence_spin_splitting_coefficient_α_eV_Å": 0, "conduction_spin_splitting_meV": 0, "conduction_spin_splitting_coefficient_α_eV_Å": 0}, "structure": {"cell": {"a": 7.057, "b": 4.191, "c": 7.711}, "sites": [["Li", "4c", 0.1465, 0.25, 0.0677], ["Ca", "4c", 0.0151, 0.25, 0.6967], ["P", "4c", 0.2688, 0.25, 0.3971]], "relaxed_in": "r²SCAN", "starting_structure": "a calculated one from the Materials Project"}, "ground_state": {"method": "r²SCAN", "program": "dft", "energy_above_hull_meV_per_atom": 0, "magnetic_order": "none"}, "notes_on_the_results": {"notes": ["Without the coupling, the valence edge at Γ has three levels within 155 meV. With it, the second pair of levels there lies 72 meV lower than the first, and the third 166 meV lower. The closest fit to one threefold level has a split-off energy of 52 meV. That doesn't count as a value, since unrelated levels can fit an energy so far under their spread by chance.", "Without the coupling, the conduction edge isn't a threefold level that lies clear of the other bands, so it gets no split-off energy.", "The remaining notes are on the crystal's structure and ground state.", "Only estimates put some other structures of this formula higher, so one may still be lower. They rest partly on a stored DFT result in the DFT code's r²SCAN+rVV10, shifted by a fit to the scale of the DFT code's r²SCAN, and partly on a structure that a learned potential relaxed, and DFT didn't."]}, "run_times": {"this_property": ["r²SCAN+SOC single point with band energies (12 atoms, 54 k-points, with a search for the band edges over many further k-points): 10 s on 16 vCPUs (Intel Xeon)."]}}